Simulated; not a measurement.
{"formula": "Ca2AuGa2", "space_group": "C2/m", "property": "plasma frequency and Fermi velocity", "method": {"name": "r²SCAN", "program": "The DFT code and BoltzTraP2 26.3.1", "known_error": "In our tests on 28 metals, its plasma frequencies missed the measured ones by 13% in the median and were mostly too high, most of all in the magnets Fe and FeSn, at 1.7 and 2.6 times the measured."}, "notes": ["BoltzTraP2 interpolated the bands from 5514 irreducible k-points. The sums over the Fermi surface are at 300 K, without spin–orbit coupling. The plasma frequency is Drude's, unscreened. All electrons are taken to have one mean free path λ, which isn't calculated. Correlations that make electrons heavier are left out."], "values": {"plasma_frequency_eV": 3.26, "rms_fermi_velocity_1e5_m_per_s": 4.0, "resistivity_times_mean_free_path_1e-16_ohm_m2": 20.3, "lowest_plasma_frequency_eV": 2.33, "highest_plasma_frequency_eV": 4.11, "resistivity_times_mean_free_path_along_best_axis_1e-16_ohm_m2": 13.7, "resistivity_times_mean_free_path_along_worst_axis_1e-16_ohm_m2": 35.3}, "structure": {"cell": {"a": 10.651, "b": 4.523, "c": 10.933, "beta": 117.99}, "sites": [["Ca", "4i", 0.0136, 0, 0.331], ["Ca", "4i", 0.1941, 0, 0.1127], ["Au", "4i", 0.2731, 0, 0.6566], ["Ga", "4i", 0.3582, 0, 0.4418], ["Ga", "4i", 0.4865, 0, 0.1094]], "relaxed_in": "r²SCAN", "starting_structure": "a calculated one from the Alexandria database"}, "ground_state": {"method": "r²SCAN", "program": "dft", "energy_above_hull_meV_per_atom": 46, "magnetic_order": "none"}, "notes_on_the_results": {"notes": ["The plasma frequency is 4.11 eV along b, 3.09 at 10° from [101] and 2.33 at 11° from [10−1], with a root mean square of 3.26. On their own k-mesh, these sums have 0.59 states per eV and atom at the Fermi level.", "The resistivity times λ is 13.7 × 10⁻¹⁶ Ω m² along b, 21.5 at 11° from the normal to the ab plane and 35.3 at 11° from a, with a harmonic mean of 20.3."]}, "run_times": {"this_property": ["r²SCAN single point with band energies, 12 runs (10 atoms, 240 k-points): from 14 s (bands at 116 k-points) to 62 s (bands at 1,838 k-points) on 16 vCPUs (AMD EPYC), summing to 6.0 min.", "BoltzTraP2, band interpolation and Boltzmann transport, 4 runs (10 atoms, 7 bands): from 2 s (116 irreducible k-points) to 16 s (1,876 irreducible k-points) on 4 vCPUs (AMD EPYC), summing to 25 s.", "BoltzTraP2, band interpolation and Boltzmann transport (10 atoms, 7 bands, 5,514 irreducible k-points): 69 s on 32 vCPUs (AMD EPYC).", "Together these used 2.3 vCPU-hours."]}}